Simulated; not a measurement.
{"property": "binding of a point defect to a dislocation", "host": "Si", "host_structure": "diamond-cubic", "dislocation": "perfect 60° dislocation", "burgers_vector": "1/2⟨110⟩, 3.85 Å long", "line": "⟨110⟩", "glide_plane": "{111}", "form": "glide set, with a 5/7 ring and its core atoms paired along the line (rings as seen along the line)", "defect": "interstitial Cl", "series": ["Interstitials at the perfect 60° dislocation (glide set) in Si, by defect", "Interstitial Cl at the dislocations of Si, by dislocation", "Interstitial Cl at the perfect 60° dislocation (glide set) in diamond-cubic elements, by host"], "definition": "The defect's energy in the perfect crystal less that at its best place found at the core, each over the same cell without it, so that a positive value means attraction. The defect is defined by the atoms added and removed, and may take any shape. The main value has the Fermi level at the middle of each method's own gap, and on each side the charge that HSE06 makes stable there, among those found. The cores' own bands keep their filling.", "cell": "A periodic cell of 576 atoms, 15.4 Å long along the line, has two straight dislocations of opposite sign. Each lies 18 Å from the nearest other, and the cell was strained to cancel its mean stress, except along the line. They were begun undissociated, and the cell is too small for widely split partials. One dislocation takes the defect.", "method": "Plane-wave PAW DFT in our DFT code, at 0 K, with no vibrations or spin–orbit coupling. Every run has a cutoff of 330 eV (the middle of its fade, and below the program's default for many elements) and Gaussian smearing of 0.01 eV. r²SCAN relaxed the structures, at its own lattice. The values in HSE06 and a dielectric-dependent r²SCAN hybrid (8.5% exact exchange, which is 1/ε∞ in r²SCAN) are single points on those. Each supercell's energy follows our DFT code's search for lower electronic states, magnetic ones included. The reference is a perfect supercell of 576 atoms with the same length along the line. Forces are under 0.02 eV/Å, at the k-point (¼, ¼, ¼). Charged cells have Kumagai and Oba's correction, with r²SCAN's static permittivity (a mean of 11.7), and the two cells are aligned by the potential at the atoms farthest from the cores. A charge counts only where our own test finds its carriers bound to the defect, and not spread through the cell or along a core. A carrier that only a hybrid's own relaxation would trap is missed.", "search": "At the core the learned potential PET-MAD made 96 relaxations, from unlike hollows and other places and from random leaps. At each charge of the main search another learned potential relaxed 76 starts. DFT relaxed 10 structures: the lowest of those, and at other charges its own lowest. The perfect crystal was searched likewise, with 7 in DFT.", "known_errors": "This kind of calculation missed its small check against measurements. In Si, r²SCAN binds neutral O 44% and neutral B 90% more strongly than measured, and neutral Au 53% more weakly, though measurements average over sites. A weaker check of sites, mostly against images of nitride alloys, passed with 9 of 10: in eight cases in GaN, AlN and diamond (four from one experiment) r²SCAN puts the solute on the observed side of the core, as its size alone would, and in GaN it picks the dislocation that gathers more Al, but not the one that gathers more Mg. Binding energies in other hosts, and the charge levels, are unchecked. In 15 repeats, a cell with 1.8 times the atoms changed r²SCAN's binding by 0.025 eV (3%) on average, and by up to 0.08 eV (20%) for a charged dopant in GaAs. In 5, a longer line changed it by 0.016 eV (1%) on average. In 29 random cases, two searches from different seeds, one twice as wide and neither with exchanges of atoms, gave main values within 0.05 eV in 25. For a vacancy and an interstitial in SiC they differed by 0.6 and 0.7 eV (19 and 66%). In 6 cases the energy at some charge differed by over 0.1 eV, so the other charges and the levels are less sure. On 67 bindings in 14 semiconductors, r²SCAN in VASP differed by 0.024 eV (2%) on average, and at most by 0.18 eV (43%), for Cu in InP. That leaves out five in which VASP ended in another spin state, and those in which it gave no value. In 58 tests of r²SCAN, PBEsol and RPBE on small cells, these settings gave forces within 0.5% of those at 600 eV with the default cores.", "doubts": ["Some of these results are doubtful; see the notes after them."], "charge": {"at_the_core": 1, "in_the_perfect_crystal": 1}, "binding_energy_eV": {"r²SCAN": 2.47, "HSE06": 2.45, "dielectric-dependent r²SCAN hybrid": 2.52}, "agreement": "All find attraction. They span 0.07 eV, or 3% of their mean size.", "by_charge": {"+1": {"r²SCAN at the core": "2 Si at 2.23 Å, 0.0 μB", "r²SCAN in the perfect crystal": "2 Si at 2.14 Å, 0.0 μB", "binding_eV": {"r²SCAN": 2.47, "HSE06": 2.45}}, "0": {"r²SCAN at the core": "leaves electrons in a band", "r²SCAN in the perfect crystal": "2 Si at 2.16–2.17 Å, 1.0 μB"}, "−1": {"r²SCAN at the core": "12 Si at 2.72–3.39 Å, 0.0 μB", "r²SCAN in the perfect crystal": "leaves electrons in a band"}, "−3": {"r²SCAN at the core": "leaves electrons in a band", "r²SCAN in the perfect crystal": "not calculated"}}, "charge_levels": {"about": "Transitions between the charges that count, in eV above the perfect crystal's valence edge, so with no shallow, hydrogen-like ones. HSE06 has only the charges that r²SCAN makes stable in or near its gap, at the core or in the crystal. The core's are given only within the window in which the clean core stays neutral, as judged by the clean array's bands and by opening a bond to trap two carriers.", "r²SCAN": {"crystal's_gap": 0.77, "in_the_perfect_crystal": {"+1/0": 0.74}, "window": [0.21, 0.34], "at_the_core": "none found", "binding_eV_with_the_Fermi_level_at_the_window's_ends": [2.47, 2.47]}, "HSE06": {"crystal's_gap": 1.15, "in_the_perfect_crystal": {"+1/0": 1.1}, "window": [0.23, 0.73], "at_the_core": "none found", "binding_eV_with_the_Fermi_level_at_the_window's_ends": [2.45, 2.45]}}, "structures_in_r²SCAN": {"about": "Of the main states. Atoms are given in Å from the guest, with z along the line, and at the core y normal to {111}. The crystal's nearest neighbours are 2.36 Å apart. An interstitial's clean site is the six nearest atoms of the clean cell. A Löwdin charge depends on its basis, and suits only a comparison of the two places.", "clean_core": {"period_ang": 7.7, "in_7.70_ang_of_line": {"rings_of_3_4_5_or_7_atoms": {"5": 5, "7": 6}, "atoms_without_their_four_usual_neighbours": {}}, "shortest_and_longest_bonds_ang": {"Si–Si": [2.28, 2.54]}, "least_and_greatest_bond_angle_deg": [91, 138]}, "at_the_core": {"ang_from_the_core's_middle": 2.6, "side": "away from the extra half-plane (stretched)", "clean_site's_Voronoi_volume_percent_over_the_crystal's": 7.3, "electron's_potential_energy_at_the_clean_site_over_the_far_atoms'_eV": -0.31, "nearest_atoms": "2 Si at 2.23 Å", "host_atoms_that_moved_over_0.3_bonds": 2, "Lowdin_charge_e": -0.06, "moment_added_to_the_cell_muB": 0.0, "charge_correction_eV": 0.06, "atoms": ["Cl 0.00 0.00 0.00", "Si 2.19 -0.30 0.23", "Si -1.72 -1.41 -0.06", "Si 2.36 2.05 0.30", "Si -2.56 -0.48 1.92", "Si -2.57 -0.52 -2.11", "Si -1.06 3.07 1.00", "Si -1.01 3.02 -1.44", "Si 2.69 -1.33 -1.81", "Si 1.28 2.84 -1.62", "Si 1.10 2.89 2.11", "Si 2.68 -1.34 2.24", "Si -2.95 1.88 1.59", "Si -1.10 -3.71 0.03", "Si 1.40 -0.45 -3.63", "Si -2.90 1.85 -2.16", "Si -1.07 -1.16 3.81", "Si -1.07 -1.16 -3.85"]}, "in_the_perfect_crystal": {"nearest_atoms": "2 Si at 2.14 Å", "host_atoms_that_moved_over_0.3_bonds": 2, "Lowdin_charge_e": 0.0, "moment_added_to_the_cell_muB": 0.0, "charge_correction_eV": 0.06, "atoms": ["Cl 0.00 0.00 0.00", "Si -0.01 1.98 0.81", "Si 0.01 -1.98 0.81", "Si 1.18 -2.27 -1.24", "Si -1.18 2.27 -1.24", "Si 2.31 2.16 0.81", "Si -2.31 -2.16 0.81", "Si 0.00 -1.20 -3.04", "Si 0.00 1.20 -3.04", "Si -3.28 -1.18 -1.13", "Si 3.28 1.18 -1.13", "Si -1.17 2.07 2.81", "Si 1.17 -2.07 2.81", "Si 3.30 -1.21 -1.12", "Si -3.30 1.21 -1.12"]}}, "notes_on_the_results": {"doubts": ["In r²SCAN the clean cell would itself take up charge at that Fermi level, so the neutral line isn't the true reference there."]}, "run_times": ["r²SCAN relaxation of the host alone in the dipole's cell, with a search for lower electronic states, in our DFT code (576 atoms): 521 s on 32 vCPUs (Intel Xeon).", "a search of a defect's sites and shapes, with the learned potential PET-MAD, 2 runs (576 atoms): 348 to 491 s each on 16 vCPUs (AMD EPYC).", "r²SCAN relaxation of the defect in the dipole's cell, with a search for lower electronic states, in our DFT code, 10 runs (577 atoms): 27 to 57 s each on one H100.", "relaxations with a learned potential, and not DFT, 10 runs (577 atoms): 8 to 25 s each on one shared H100.", "r²SCAN relaxation of the host after the guest has left, in the dipole's cell, with a search for lower electronic states, in our DFT code (576 atoms): 28 s on one H100.", "HSE06 single point of the defect in the dipole's cell, with a search for lower electronic states, in our DFT code, 2 runs (577 atoms): 49 to 51 s each on one H100.", "HSE06 single point of the host alone in the dipole's cell, with a search for lower electronic states, in our DFT code (576 atoms): 46 s on one H200.", "r²SCAN relaxation of carriers that the clean core traps, in the dipole's cell, with a search for lower electronic states, in our DFT code, 2 runs (576 atoms): 480 to 506 s each on 32 vCPUs (AMD EPYC).", "dielectric-dependent r²SCAN hybrid single point of the defect in the dipole's cell, with a search for lower electronic states, in our DFT code (577 atoms): 65 s on one H100.", "dielectric-dependent r²SCAN hybrid single point of the host alone in the dipole's cell, with a search for lower electronic states, in our DFT code (576 atoms): 60 s on one H200.", "r²SCAN relaxation of the host alone in the perfect supercell, with a search for lower electronic states, in our DFT code (576 atoms): 321 s on 32 vCPUs (AMD EPYC).", "r²SCAN relaxation of the defect in the perfect supercell, with a search for lower electronic states, in our DFT code, 7 runs (577 atoms): 333 to 1,174 s each on 32 vCPUs (AMD EPYC).", "HSE06 single point of the defect in the perfect supercell, with a search for lower electronic states, in our DFT code, 2 runs (577 atoms): 44 to 52 s each on one H200.", "HSE06 single point of the host alone in the perfect supercell, with a search for lower electronic states, in our DFT code (576 atoms): 47 s on one H100.", "dielectric-dependent r²SCAN hybrid single point of the defect in the perfect supercell, with a search for lower electronic states, in our DFT code (577 atoms): 55 s on one H200.", "dielectric-dependent r²SCAN hybrid single point of the host alone in the perfect supercell, with a search for lower electronic states, in our DFT code (576 atoms): 56 s on one H200."]}